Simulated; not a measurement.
{"formula": "La4As2O3S6", "space_group": "Iba2", "property": "surface energy and band edges", "of": {"face": "(0 1 0)", "termination": "half a plane of O, with LaS at 1.44 Å beneath it as cut"}, "method": {"name": "r²SCAN on a slab, with HSE06 for the band edges that are marked so", "program": "dft", "known_error": "In our tests on ten faces, ionisation energies were on average 0.4 eV off in HSE06 and 0.8 in r²SCAN, and up to 1.1 and 1.7 too low (MgO), and seven faces' affinities 0.3 and 0.4 eV off on average, and up to 0.9 and 1.2; the surface energy is untested."}, "notes": ["The cut leaves half of one plane on each side, and a face that ends in a whole plane can have very different values.", "The cut breaks 5.6 La–O (2.37 to 2.41 Å) and 5.6 La–S (3.14 Å) bonds per nm², for the two new faces together.", "The slab is bare and stoichiometric. A learned potential (PET-OMat) chose its cut and starting positions, from which r²SCAN relaxed it, with its middle held. A reconstruction may have been missed.", "The remaining notes are on the crystal's structure and ground state.", "The gap in r²SCAN is typically 20 to 30% too narrow, by our tests."], "values": {"surface_energy_J_per_m2": 0.61, "ionisation_energy_eV": 5.36, "electron_affinity_eV": 3.21, "ionisation_energy_hse06_eV": 5.71, "electron_affinity_hse06_eV": 2.99, "gap_at_face_eV": 2.15, "tensile_surface_stress_averaged_over_directions_N_per_m": 0.3, "outer_atoms_move_out_from_slab_middle_A": {"O": -0.28}}, "structure": {"cell": {"a": 12.142, "b": 19.193, "c": 5.887}, "sites": [["La", "8c", 0.101, 0.0745, 0.0004], ["La", "8c", 0.1082, 0.2212, 0.5], ["As", "8c", 0.1259, 0.3939, 0.1117], ["O", "4a", 0, 0, 0.2569], ["O", "8c", 0.0004, 0.1559, 0.7553], ["S", "8c", 0.1325, 0.2784, 0.0021], ["S", "8c", 0.1605, 0.3757, 0.48], ["S", "8c", 0.202, 0.0758, 0.4996]], "relaxed_in": "r²SCAN", "starting_structure": "a calculated one from the Materials Project", "slab": {"atoms": 90, "thickness_A": 28.8, "surface_cell": {"a": 5.89, "b": 12.14, "gamma": 90.0}}}, "ground_state": {"method": "r²SCAN", "program": "dft", "energy_above_hull_meV_per_atom": 0, "magnetic_order": "none"}, "run_times": {"this_property": ["The learned potential PET-OMat, first guess at the structure, which DFT may not use (30 atoms): 8 s on 4 vCPUs (AMD EPYC).", "The learned potential PET-OMat, screening and relaxations of candidate slabs, 4 runs: from 95 s (at most 128 atoms, 1 face) to 7.8 min (at most 128 atoms, 14 faces) on 16 vCPUs, summing to 14 min.", "r²SCAN relaxation in a fixed cell, 10 runs (cell with vacuum): from 32 s (60 atoms, 3 k-points, 7 steps) to 1.9 min (90 atoms, 9 k-points, 6 steps) on 16 vCPUs (AMD EPYC), summing to 12 min.", "r²SCAN single point, 15 runs (cell with vacuum): from 13 s (60 atoms, 3 k-points) to 76 s (90 atoms, 8 k-points) on 16 vCPUs (AMD EPYC), summing to 10 min.", "r²SCAN single point, 3 runs (30 atoms): from 33 s (32 k-points) to 65 s (24 k-points) on 4 vCPUs, summing to 2.3 min.", "r²SCAN single point with band energies, 5 runs (90 atoms, 8 k-points, cell with vacuum): from 2.8 min (bands at 18 k-points) to 3.9 min (bands at 13 k-points) on 16 vCPUs (AMD EPYC), summing to 16 min.", "r²SCAN single point with band energies (30 atoms, 16 k-points, bands at 1 k-point): 27 s on 4 vCPUs (Intel Xeon).", "HSE06 single point with band energies (30 atoms, 16 k-points, bands at 1 k-point): 32 s on 32 vCPUs (AMD EPYC).", "HSE06 single point, 5 runs (60 atoms, cell with vacuum): from 94 s (3 k-points) to 4.0 min (9 k-points) on 16 vCPUs, summing to 14 min.", "Together these used 18 vCPU-hours.", "These runs were for 5 cuts of its faces together."]}}